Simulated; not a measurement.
{"formula": "KMo2Br11", "space_group": "P-1", "property": "orbital make-up of the electronic states", "method": {"name": "r²SCAN+U+rVV10 (U = 2.7 eV on Mo), with Löwdin's projections of the states", "program": "our DFT code", "known_error": "In our tests on eleven compounds of Cr to Ni, VASP's U, which acts on other orbitals than our DFT code's, gave the d states 1 to 9 points more of the valence edge, in one made the lowest empty state another band's, and moved the d states' centre up by up to 0.4 eV and the anion's p down by up to 0.6 in the five where those were compared, while another choice of orbitals often changes a share by 10 to 60% of itself."}, "notes": ["Our DFT code projects the states on free atoms' orbitals, made orthogonal by Löwdin's method, and our own script averages over energy, so counts and shares are approximate.", "A shell's centre is the mean energy of the middle 80% of its filled states, over all its element's atoms, and its marks are the means around their 10% and 90% points. Its count includes its share of the bonds, so a formally empty shell has one too.", "Energies are from the valence-band top, and states are counted down to −17 eV. A shell may have gaps between its marks, so its centre is a mean and needn't be a level. Weight in a distant band can pull a mark far out, and the centre too.", "The U lowers the filled states of the shell that it acts on and raises the empty ones, so these figures depend on its size.", "The shares of the highest filled and the lowest empty state are means over any states that are degenerate with them. Those within 0.3 eV can differ, since a flatter band nearby can outweigh that state.", "The rest of the states lies in shells that aren't named, such as most elements' outer s, or in no orbital, as between the atoms. Most metals' empty p shells aren't projected on, so their neighbours' counts and shares take in part of that weight.", "These states are calculated without spin–orbit coupling, which would split Br 4p.", "The remaining notes are on the crystal's structure and ground state.", "r²SCAN+U+rVV10 can choose the wrong magnetic order, or give one to a crystal that really has none."], "caution": "The crystal's structure or ground state is in some doubt; see the notes after the results.", "values": {"filled_shells": {"K 3p": {"electrons_per_atom": 6.0, "centre_eV": -12.45, "lower_mark_eV": -12.5, "upper_mark_eV": -12.4}, "Mo 4d": {"electrons_per_atom": 4.6, "centre_eV": null, "lower_mark_eV": null, "upper_mark_eV": -0.9}, "Br 4p": {"electrons_per_atom": 5.2, "centre_eV": -2.03, "lower_mark_eV": -3.9, "upper_mark_eV": -0.5}}, "shares_within_0.3_eV_of_the_valence_band_top_percent": {"Br 4p": 81, "Mo 4d": 17, "the rest": 1}, "shares_within_0.3_eV_of_the_conduction_band_bottom_percent": {"Br 4p": 70, "Mo 4d": 29, "the rest": 1}, "shares_of_the_highest_filled_state_percent": {"Br 4p": 78, "Mo 4d": 21, "the rest": 1}, "shares_of_the_lowest_empty_state_percent": {"Br 4p": 77, "Mo 4d": 22, "the rest": 2}, "other_spins_edge_below_the_valence_band_top_eV": 0.29, "other_spins_edge_above_the_conduction_band_bottom_eV": 1.87, "top_and_bottom_have_opposite_spins": false}, "structure": {"cell": {"a": 6.917, "b": 7.103, "c": 17.604, "alpha": 78.51, "beta": 77.35, "gamma": 83.08}, "sites": [["K", "2i", 0.2498, 0.2381, 0.0145], ["Mo", "2i", 0.1545, 0.6732, 0.1683], ["Mo", "2i", 0.3357, 0.8315, 0.59], ["Br", "2i", -0.0053, 0.8711, 0.6628], ["Br", "2i", 0.0645, 0.0181, 0.8374], ["Br", "2i", 0.1242, 0.5082, 0.8409], ["Br", "2i", 0.0697, 0.6205, 0.3159], ["Br", "2i", 0.2305, 0.7114, 0.4844], ["Br", "2i", 0.2418, 0.7313, 0.0116], ["Br", "2i", 0.2973, 0.1818, 0.4994], ["Br", "2i", 0.3783, 0.3657, 0.1728], ["Br", "2i", 0.4116, 0.5126, 0.6613], ["Br", "2i", 0.4515, 0.8596, 0.1563], ["Br", "2i", 0.4643, 0.998, 0.6744]], "relaxed_in": "r²SCAN+U+rVV10 (U = 2.7 eV on Mo)", "starting_structure": "a guess, made by putting other elements into another crystal's structure, and relaxing or resizing it with learned potentials"}, "ground_state": {"method": "r²SCAN+U+rVV10", "program": "our DFT code", "energy_above_hull_meV_per_atom": 109, "magnetic_order": "ferromagnetic", "kind_of_order_is_decided_in_this_method": false}, "notes_on_the_results": {"notes": ["Part of Mo 4d lies far down, among the s bands, which pull its lower mark down to −7.0 eV, and can pull its centre too, which comes out at −3.34 eV, so neither is given as a value.", "The highest energy at which K 3p holds most of the states is −12.37 eV, and the next band begins 7.50 eV above that.", "The remaining notes are on the crystal's structure and ground state.", "The crystal's relaxation moved far from the starting structure.", "The magnetic order is undecided, since the lowest states are too close to rank with confidence.", "The electrons with a U may settle in several states, and this is the lowest that a search found in this cell.", "A U works against bonds between atoms of Mo or W, and favours moments in their place. In this crystal, atoms of Mo or W have moments, and their polyhedra share edges or faces. Not all such neighbours really bond. But if these do, their moments, their couplings and the gap may be false, and a form with shorter bonds may be more stable.", "The gap in r²SCAN+U+rVV10 may be too narrow, but a U on Mo or W can also open a gap in a crystal that is really a metal."]}, "run_times": {"this_property": ["Our DFT code, r²SCAN+U+rVV10 single point with density of states (28 atoms, 75 k-points, 288-point k-mesh for the density of states, spin-polarised): 11 min on 16 vCPUs (Intel Xeon)."]}}